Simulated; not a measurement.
{"formula": "Ga2Se2S", "space_group": "I4_1md", "property": "effective masses", "method": {"name": "r²SCAN+rVV10 without spin–orbit coupling or phonons, as the bare bands' conductivity masses, averaged over each edge's carriers at 300 K", "program": "The DFT code and BoltzTraP2 26.3.1", "known_error": "In our tests against HSE06 with spin–orbit coupling, r²SCAN's mean masses were 8% off for the electrons of 12 semiconductors and 13% off for the holes of nine, which were mostly too light."}, "notes": ["A carrier's mass is the harmonic mean over directions.", "The distance to the next band is the least at one k-point, among the states within 0.1 eV of the edge.", "Spin–orbit coupling splits a degenerate valence top, and can make the holes' density-of-states mass lighter.", "The remaining notes are on the crystal's structure and ground state.", "The gap in r²SCAN+rVV10 is typically 20 to 30% too narrow, by our tests."], "caution": "The crystal's structure or ground state is in some doubt; see the notes after the results.", "values": {"electron_mass_mₑ": 0.43, "electron_masses_by_direction_mₑ": {"in the ab plane": 0.42, "along c": 0.45}, "electron_density_of_states_mass_mₑ": 0.68, "effective_density_of_conduction_states_at_300_K_per_cm3": 1.4e+19, "conduction_bottom_at": "Γ", "distance_to_the_next_conduction_band_eV": 0.15, "hole_mass_mₑ": 0.64, "hole_masses_by_direction_mₑ": {"in the ab plane": 0.45, "along c": 3.4}, "hole_density_of_states_mass_mₑ": 1.7, "effective_density_of_valence_states_at_300_K_per_cm3": 5.8e+19, "valence_top_at": "Γ", "distance_to_the_next_valence_band_eV": 0.0}, "structure": {"cell": {"a": 6.964, "c": 11.12}, "sites": [["Ga", "8b", 0, 0.2374, 0], ["Se", "8b", 0, 0.2436, 0.2167], ["S", "4a", 0, 0, 0.6353]], "relaxed_in": "r²SCAN+rVV10", "starting_structure": "a calculated one from the Alexandria database"}, "ground_state": {"method": "r²SCAN+rVV10", "program": "dft", "energy_above_hull_meV_per_atom": 54, "magnetic_order": "none"}, "notes_on_the_results": {"notes": ["Two bands meet at the valence top, to within 5 meV.", "The remaining notes are on the crystal's structure and ground state.", "Another structure of this formula, one from OQMD in space group Cc, lies 50 meV per atom below the crystal."]}, "run_times": {"this_property": ["r²SCAN+rVV10 single point with band energies, 2 runs (10 atoms, 32 k-points): 11 s (bands at 1 k-point) and 21 s (bands at 27 k-points) on 4 vCPUs (Intel Xeon).", "r²SCAN+rVV10 single point with band energies, 5 runs (10 atoms, 32 k-points): from 9 s (bands at 129 k-points) to 53 s (bands at 249 k-points) on 16 vCPUs, summing to 2.4 min.", "BoltzTraP2, band interpolation and Boltzmann transport (10 atoms, 6 bands, 621 irreducible k-points): 16 s on 4 vCPUs (AMD EPYC).", "Together these used 41 vCPU-minutes."]}}